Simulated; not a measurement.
{"formula": "Cs2KVF6", "space_group": "R-3m", "property": "magnetic ground state among collinear orders", "method": {"name": "r²SCAN+U (U = 1 eV on V)", "program": "dft", "known_error": "On oxides and halides with a U in our tests, it told rightly whether a magnet has a net moment or is an antiferromagnet in 158 of 184, missed measured ordered moments by 0.3 μB on average, and gave an order to 10 of 11 that really have none. Its competing phases and elements may have used one too. Put on one zero, their energies agreed within 0.13 meV per atom in nine of ten, but about one magnetic run in fifty ended in another state."}, "notes": ["The moments are spins alone, and a site's is that within a sphere whose radius is about 0.4 of its atom's shortest bond.", "In our tests on five chlorides and bromides, the gap in r²SCAN with a U was up to 1.5 eV too narrow. We have tested no fluoride, whose gap may be several eV too narrow.", "With a U, an order of the d orbitals can distort a crystal far more than it really does."], "caution": "Some of these results are doubtful; see the notes after them.", "values": {"magnetic_order": "ferromagnetic", "kind_of_order_is_decided_in_this_method": false, "net_moment_μB_per_formula_unit": 2.0, "magnetisation_T": 0.13, "site_moments_μB": {"V": 1.55}}, "structure": {"cell": {"a": 6.385, "c": 15.72}, "sites": [["Cs", "6c", 0, 0, 0.2492], ["K", "3a", 0, 0, 0], ["V", "3b", 0, 0, 0.5], ["F", "18h", 0.144, 0.856, 0.5719]], "relaxed_in": "r²SCAN+U (U = 1 eV on V)", "starting_structure": "a measured one from the Crystallography Open Database"}, "ground_state": {"method": "r²SCAN+U", "program": "dft", "energy_above_hull_meV_per_atom": 0}, "notes_on_the_results": {"notes": ["The lowest orders that were compared lie within 1 meV per magnetic atom of each other, so in this method the crystal would order only below about 10 K, if at all, unless other pairs of spins couple more strongly.", "The crystal's structure is within 0.1 Å of space group Fm-3m.", "The crystal's relaxation began in space group Fm-3m with 10 atoms in the primitive cell, and didn't keep that symmetry.", "The magnetic order is undecided, since the lowest states are too close to rank with confidence. One of them has opposed spins and no net moment, and the values are for another.", "This is the lowest state found from five collinear starts. With the full k-points, and relaxed only where that promised a gain, the best other state, in which the share of V–V pairs that are opposed is 2/3 at 6.39 Å and 1/3 at 6.41 Å, lies within 0.1 meV per V of it.", "The electrons with a U may settle in several states, and this is the lowest that a search found in this cell. The orbitals with a U have less symmetry than the starting structure, and the atoms were free to follow. A run that starts from free atoms' orbitals, with high parallel spins, ends instead in a metal. Before DFT's relaxation, which may have begun from a structure that a learned potential had relaxed, that lies 58 meV per atom above the lowest state that a search of the orbitals finds."]}}